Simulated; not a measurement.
{"property": "core-level binding energies and their shifts (XPS)", "surface": "amorphous SiO₂ with 4.1 OH per nm²", "species": "What this step leaves on the surface.", "step": "Later ligand exchange, on amorphous SiO₂ with 4.1 OH per nm²: first MgCp₂ binds at O–H and loses Cp as CpH; and in this step the grafted group loses Cp as CpH to another O–H", "equation": "O–H* + O–Mg(C₅H₅)* → (O)₂Mg* + CpH", "notation": "A star marks what is bound to the surface. The atoms before a grafted atom count the surface's hydrogens that its ligands have taken, and it may be bonded to more. Cp is cyclopentadienyl.", "molecules": ["MgCp₂, bis(cyclopentadienyl)magnesium", "CpH, cyclopentadiene"], "structure_from": "r²SCAN+rVV10 in our DFT code relaxed it, after a search with a learned potential. In that functional the step's energy is +0.82 eV, where a negative one is downhill. That doesn't show that the step occurs, and the product may have lower forms.", "series": ["Core levels after a step on several surfaces: first MgCp₂ binds at X–H and loses Cp as CpH; and in this step the grafted group loses Cp as CpH to another X–H, changing the surface", "Core levels after a step on amorphous SiO₂ with 4.1 OH per nm²: first M(C₅H₅)₂ binds at O–H and loses Cp as CpH; and in this step the grafted group loses Cp as CpH to another O–H, changing the central atom M", "Core levels after a step on amorphous SiO₂ with 4.1 OH per nm²: first MgL₂ binds at O–H and loses L as HL; and in this step the grafted group loses L as HL to another O–H, changing the ligand L", "Core levels after a step on amorphous SiO₂ with 4.1 OH per nm²: MgCp₂ loses one Cp after another, the first as it arrives from the gas, changing the number of ligands already lost"], "slab": "The slab was cut from a glass that the learned potential PET-MAD-S 1.6 quenched from the melt, and that r²SCAN+rVV10 relaxed to zero stress. Its lower part is held, and the cut bonds there are capped with H or OH. That potential chose which silanols to condense, and annealed the top, and r²SCAN+rVV10 then chose among several forms. Here its cell has 60 O, 29 Si, 10 H and Mg in all, on 1.45 nm², which makes 0.69 of the added species per nm². This is one patch of 1.5 nm² of one glass, whose sites differ from each other and from other patches'. It has strained small rings, and hollows about 5 Å deep. The clean face is metastable, as a rearranged form of a slab of 101 atoms lies about 1.6 eV lower in r²SCAN+rVV10.", "definition": "A binding energy is the energy that takes one electron out of that atom's core shell, with the other electrons relaxed and the nuclei held, as in the main line of an X-ray photoelectron spectrum (XPS). It counts from the clean face's vacuum level, with the substrate's own lines held where they are on the clean face, as spectra are aligned in practice. A measured spectrum counts from the sample's Fermi level, and so lies several eV lower, so it's the distances between the lines here, the substrate's included, that compare with one. A shift is this line less the other, so that a positive one is a higher binding energy. Its initial-state part is the change in the depth of the shell's Kohn–Sham level without a hole, and its final-state part is the rest, which is negative where the hole is better screened. Satellites, multiplets and vibrations are left out.", "method": "Plane-wave PAW DFT in VASP 6.6.1, in r²SCAN, HSE06 and PBEsol, all on that one structure, with a cutoff of 450 eV, real-space projectors, Gaussian smearing of 0.05 eV, the Γ point, and the Coulomb kernel cut off across the vacuum. The PAW files are O, Si_GW, H and Mg_GW. Each energy is the difference of two self-consistent total energies, with and without the hole (ΔSCF). The hole is spherical and has no spin, and the rest of the core is frozen. The runs have no spin. The electron leaves the slab. Our own classical correction turns the thin slab, with a hole in every cell, into a thick solid with one hole. It treats the hole as a charge in a layered dielectric (after Komsa and Pasquarello, Phys. Rev. Lett. 110, 095505, 2013), whose permittivity is the slab's own answer to a field in r²SCAN. With a hole the bands' fillings are held, with few or no empty bands, so VASP's warnings of too few bands and of their order are expected. The energy is minimised until a step gains under 3 meV, or for at most 16 steps (twice, if those still gain over 30), in PBEsol from the ground state's orbitals, and then in each other functional from the last one's. That aims at the state which grows out of the ground state, though where the hole pulls an empty level down, electrons can drift into it. Charges are Bader's, from critic2, and count the hole's own. They're only a rough guide to a shift, since a hole makes its atom's basin swell, and the border between two atoms of one element moves easily. So a species' gain of Bader electrons overstates what the hole draws from the slab, most of all where its atom is bonded to the surface. A bond here is a distance within about 0.4 Å of the sum of two covalent radii.", "scale": "The calculation gives only differences, so each functional is made to match one measured line of each element, which no shift depends on: Mg 2p3/2 at 49.5 eV from the Fermi level in magnesium (as given by the X-Ray Data Booklet), with HSE06 made to match r²SCAN on MgCp2 gas instead; O 1s at 539.9 eV in H2O gas (as given by Ozaki et al., 2016); Si 2p3/2 at 107.1 eV in SiH4 gas (our estimate from the 107.3 eV that Ozaki et al., 2016 give for Si 2p, which we take for the doublet's centre). ", "known_errors": "Our lab check was on OH, water and small molecules on oxides, half of them on TiO₂. r²SCAN missed 14 measured shifts between two lines of one element in one sample by 0.30 eV on average, or 11% of their mean size (HSE06 by 0.31 eV and PBEsol by 0.29 eV), and by 1.1 at most, and had the right sign in 14 of the 14 of 0.2 eV or more. It missed 4 distances between lines of unlike elements by 0.34 eV on average, or 0.16% (HSE06 by 0.26 eV and PBEsol by 0.53 eV), and by 0.5 at most. That met our own marks. It had no case like this one, with such a species on this sort of substrate, so these values' errors may be larger. The scale of Mg is set in a metallic crystal, and carries over to other materials less well. On such scales r²SCAN's binding energies of gases were off from measurements by -0.1 to +0.1 eV for Sn, -1.2 to -0.3 eV for Ti, -1.1 to -0.3 eV for Cr, +0.3 to +0.4 eV for Fe and +0.2 to +0.9 eV for Co (at most 0.3%), and no other element was tested. A distance between such a line and another element's has that error too, and shifts between like compounds should be surer. On the molecules by which we chose the PAW files, r²SCAN's shifts differed on average from those of all-electron PySCF, whose whole core relaxes, by 0.29 eV for Mg (12%; 4 molecules; 0.07 eV in the final-state part alone), 0.03 eV for O (2%; 8 molecules; 0.05 eV in the final-state part alone) and 0.18 eV for Si (7%; 6 molecules; 0.11 eV in the final-state part alone). In tests on a few insulators and semiconductors, a line moved by 0.03 eV on average and 0.16 at most with the holes twice as far apart, at the same coverage (21 holes, in PBEsol); by 0.03 eV on average and 0.10 at most with a thicker slab (9 holes, in PBEsol); by 0.01 eV on average and 0.08 at most with a finer k-mesh (15 holes, in PBEsol); by 0.03 eV on average and 0.13 at most with a cutoff of 600 eV and exact projectors (9 holes, in r²SCAN). Between our thin slabs of one compound, the distance of the substrate's own lines from each other varies by up to about 0.4 eV (0.7 in SrTiO₃). No shift of a surface species from a free molecule was checked against measurements, and such a one also has the error of the face's vacuum level. The lines are for this coverage, and include the field of the species in the other cells. In three PBEsol tests outside metals, a quarter of the coverage moved a line by 0.14 to 0.37 eV, or 14 to 27% of the species' change to the vacuum level. A line also depends on its structure: bonds 0.02 Å shorter moved one molecule's Hf 4f by 0.22 eV.", "substrate": {"about": "Its own lines are of a hole on one atom near the clean slab's middle, which is only 5 Å under its outermost atoms, moved by their initial-state shifts to the mean of that element's atoms there.", "binding_energy_eV": {"Si 2p3/2": {"r²SCAN": 108.86, "HSE06": 108.91, "PBEsol": 108.59}, "O 1s": {"r²SCAN": 538.2, "HSE06": 538.17, "PBEsol": 538.16}}, "standard_deviation_of_those_atoms'_levels_in_r²SCAN_eV": {"Si": 0.18, "O": 0.16}, "electronic_permittivity_in_the_slab's_middle_in_r²SCAN": 2.3, "change_of_the_vacuum_level_from_the_clean_face's_in_r²SCAN_eV": -0.31}, "lines": [{"line": "Mg 2p3/2", "atom": "Mg1", "which_is": "Mg, bonded to 3 O of the surface", "atoms_like_it_with_itself": 1, "bond_lengths_ang": {"surface O": [1.87, 1.89, 2.0]}, "height_over_the_clean_face's_outermost_heavy_atom_ang": -0.2, "binding_energy_eV": {"r²SCAN": 57.83, "HSE06": 57.99, "PBEsol": 57.67}, "shifts": [{"from": "free MgCp2's Mg bonded to 10 C", "eV": {"r²SCAN": 1.17, "HSE06": 1.33, "PBEsol": 1.17}, "initial-state_part_in_r²SCAN_eV": 0.93, "final-state_part_in_r²SCAN_eV": 0.24}], "in_r²SCAN": {"bader_charge_without_and_with_the_hole_e": [1.71, 2.34], "species'_gain_of_bader_electrons_with_the_hole": 0.37, "correction_for_the_hole's_images_already_included_eV": 2.29}}, {"line": "O 1s", "atom": "O2", "which_is": "surface O bonded to H and Si, and to Mg of the species", "atoms_like_it_with_itself": 1, "bond_lengths_ang": {"H": [0.97], "Si": [1.66], "species Mg": [2.0]}, "height_over_the_clean_face's_outermost_heavy_atom_ang": -0.5, "binding_energy_eV": {"r²SCAN": 539.71, "HSE06": 539.7, "PBEsol": 539.64}, "shifts": [{"from": "the substrate's own line", "eV": {"r²SCAN": 1.51, "HSE06": 1.53, "PBEsol": 1.48}, "initial-state_part_in_r²SCAN_eV": 0.78, "final-state_part_in_r²SCAN_eV": 0.73}], "in_r²SCAN": {"bader_charge_without_and_with_the_hole_e": [-1.48, -0.89], "correction_for_the_hole's_images_already_included_eV": 2.26}}, {"line": "O 1s", "atom": "O3", "which_is": "surface O bonded to Si, and to Mg of the species", "atoms_like_it_with_itself": 2, "bond_lengths_ang": {"Si": [1.58], "species Mg": [1.87]}, "height_over_the_clean_face's_outermost_heavy_atom_ang": -0.5, "binding_energy_eV": {"r²SCAN": 536.6, "HSE06": 536.58, "PBEsol": 536.66}, "shifts": [{"from": "the substrate's own line", "eV": {"r²SCAN": -1.6, "HSE06": -1.59, "PBEsol": -1.5}, "initial-state_part_in_r²SCAN_eV": -1.59, "final-state_part_in_r²SCAN_eV": -0.01}], "in_r²SCAN": {"bader_charge_without_and_with_the_hole_e": [-1.6, -0.85], "range_of_the_like_atoms'_initial-state_shifts_from_this_one_eV": [0.0, 0.18], "correction_for_the_hole's_images_already_included_eV": 2.26}}], "agreement_of_the_functionals": {"shifts_whose_sign_they_agree_on": 3, "shifts_whose_sign_they_disagree_on": 0, "their_mean_span": "0.11 eV, or 8% of the shifts' mean size"}, "clean_face's_top_atoms'_binding_energies_in_r²SCAN_eV": ["O bonded to H and Si, 0.0 Å deep: 537.80", "O bonded to H and Si, 0.4 Å deep: 538.92", "O bonded to 2 Si, 2.8 Å deep: 538.15"], "structure": {"about": "In Å, with z along the outward normal. The atoms with lines are numbered, and the rest of the species and the slab's nearest atoms follow.", "cell_ang": [[12.048, 0.0, 0.0], [-0.184, 12.041, 0.0], [0.0, 0.0, 21.0]], "atoms": ["Mg1 0.00 0.00 0.00", "O2 -1.43 1.37 -0.26", "O3 1.48 1.12 -0.26", "H -2.24 0.85 -0.28", "Si 1.62 2.46 -1.10", "Si -1.35 2.69 -1.26", "O -1.42 -1.25 0.00", "O -2.43 3.70 -0.68", "O -1.65 2.11 -2.77", "O 0.17 3.21 -1.21", "O 2.15 2.13 -2.65", "O 2.65 3.64 -0.54", "Si -1.99 -2.19 -1.12", "O 1.35 -3.00 -0.09", "H -2.49 4.66 -0.89", "O 1.13 -2.20 -2.56", "O -2.40 -1.30 -2.46"]}, "run_times": ["the ground state of a slab in VASP, in PBEsol and then r²SCAN and then HSE06, with its answer to a field (100 atoms): 369 s on 16 vCPUs (AMD EPYC).", "a core hole of a slab in VASP, in PBEsol and then r²SCAN and then HSE06, 3 runs (100 atoms): 223 to 429 s each on 16 vCPUs (AMD EPYC, Intel Xeon)."]}